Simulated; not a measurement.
{"formula": "Na2O2", "space_group": "P-62m", "property": "relaxed structure and ground state", "method": {"name": "r²SCAN+rVV10", "program": "dft", "in_general": "The crystal is relaxed with density functional theory in a plane-wave PAW code, using r²SCAN+rVV10, with spin. That is r²SCAN, a meta-GGA functional, with the nonlocal rVV10 term for dispersion forces. DFT starts from a learned potential's guess (PET-MAD or PET-OMat) where that lies near the starting structure, and from the starting structure too where the guess goes far. A few collinear magnetic orders are tried wherever a moment survives, and the relaxation keeps the starting symmetry unless such an order lowers it. All this is at 0 K, for perfectly ordered crystals, without zero-point energy, spin–orbit coupling or a Hubbard U."}, "notes": ["Its formula, as written here, counts as 2 formula units."], "structure": {"cell": {"a": 6.13, "c": 4.413}, "sites": [["Na", "3f", 0.2994, 0, 0], ["Na", "3g", 0.6336, 0, 0.5], ["O", "2e", 0, 0, 0.3282], ["O", "4h", "1/3", "2/3", 0.174]], "relaxed_in": "r²SCAN+rVV10", "starting_structure": "a measured one from the Crystallography Open Database", "before_relaxation": {"space_group": "P-62m", "cell": {"a": 6.22, "c": 4.47}, "sites": [["Na", "3f", 0.276, 0, 0], ["Na", "3g", 0.634, 0, 0.5], ["O", "2e", 0, 0, 0.333], ["O", "4h", "1/3", "2/3", 0.167]]}}, "values": {"volume_Å3_per_atom": 11.97, "density_g_per_cm3": 2.71, "formation_energy_eV_per_atom": -1.235, "cohesive_energy_eV_per_atom": 3.23, "band_gap_eV": 2.47, "least_direct_gap_eV": 2.93, "magnetic_order": "none"}, "measured": ["Measured at an unlisted temperature: a = 6.220 Å and c = 4.470 Å (Tallman et al., Journal of the American Chemical Society 79, 2979, 1957; COD 4124685). The relaxed volume is 4.1% smaller. In the measured cell, the relaxed fractional coordinates put every atom within 0.15 Å of its measured place. One O atom's nearest O in the measured crystal lies at 1.49 Å, and in the relaxed one those two lie 1.54 Å apart. Either the calculation or the measurement may be at fault, since published coordinates are often much less sure than the cell."], "notes_on_the_results": {"notes": ["Relaxed Na₂O₂ (its formula unit is taken as NaO): space group P-62m, 12 atoms in the primitive cell, 11.97 Å³ per atom, 2.71 g/cm³", "Neighbours: Na1 has 6 O (4 at 2.29 and 2 at 2.34 Å). Na2 has 6 O (2 at 2.37 and 4 at 2.42 Å). O1 has 1 O at 1.52 Å and 6 Na (3 at 2.34 and 3 at 2.37 Å). O2 has 1 O at 1.54 Å and 6 Na (3 at 2.29 and 3 at 2.42 Å). The shortest Na–Na distance is 3.01 Å.", "DFT ends in this structure both from the starting structure and from a learned potential's guess.", "Formation energy: −1.235 eV per atom, from bcc Na (space group Im-3m) and O₂ molecules.", "Cohesive energy: 3.23 eV per atom, from free atoms. The elements' own are Na 1.13, O 2.85.", "Magnetism: no moments survive from a start with parallel spins.", "Band gap (r²SCAN+rVV10): 2.47 eV, indirect, from Γ to A. The least direct gap is 2.93 eV, at A."]}, "run_times": {"this_calculation": ["r²SCAN+rVV10 single point, 3 runs (12 atoms): from 6 s (324 k-points) to 7 s (80 k-points, spin-polarised) on 4 vCPUs (AMD EPYC), summing to 20 s.", "r²SCAN+rVV10 relaxation, 2 runs (12 atoms, 80 k-points, 5 steps): 9 to 10 s each on 4 vCPUs (Intel Xeon).", "r²SCAN+rVV10 single point with band energies, 2 runs (12 atoms, 80 k-points): 7 s (bands at 6 k-points) and 15 s (bands at 69 k-points) on 4 vCPUs (Intel Xeon).", "Together these used 4.1 vCPU-minutes."]}}